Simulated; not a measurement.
{"formula": "TaFe4Ni", "space_group": "F-43m", "property": "magnetic moments under pressure", "method": {"name": "r²SCAN, from cells of slightly less and more volume with the shape and atoms relaxed, at 0 K", "program": "dft", "known_error": "In our tests of r²SCAN on three strongly magnetic metals, the net moment's fall with pressure was within 12% of the measured one in two of them, but three times too small in YFe₂, and in 29 crystals whose d ln m/d ln V was 1 or more, another meta-GGA found no magnetic order in half, and typically differed by a factor of two in the rest."}, "notes": ["The values leave out spin–orbit coupling.", "The remaining notes are on the crystal's structure and ground state.", "r²SCAN puts the magnetic metals Cr, Fe and Co too low in energy beside many of their compounds, so one that has been made can seem unstable, most of all where that element is among its competing phases.", "r²SCAN can give a metal moments that are too large, or that the real one lacks, and can choose the wrong order."], "values": {"log_moment_slope_with_log_volume": 1.07, "hydrostatic_bulk_modulus_GPa": 183}, "structure": {"cell": {"a": 6.695}, "sites": [["Ta", "4a", 0, 0, 0], ["Fe", "16e", 0.6255, 0.6255, 0.6255], ["Ni", "4c", 0.25, 0.25, 0.25]], "relaxed_in": "r²SCAN", "starting_structure": "a calculated one from the Alexandria database"}, "ground_state": {"method": "r²SCAN", "program": "dft", "energy_above_hull_meV_per_atom": 130, "magnetic_order": "ferrimagnetic"}, "notes_on_the_results": {"notes": ["With 2% less and more volume (steps of 0.02 in ln V), and the shape and atoms relaxed, in the same magnetic order, the pressure changes by +3.76 and −3.57 GPa, which is a bulk modulus of 183 GPa.", "The integral of the spin density's size, which is 2.01 μB per atom, changes by −2.29% when squeezed and by +2.00% when stretched, so d ln m/d ln V is 1.07. The net moment changes by −0.139 and +0.095 μB per formula unit."]}, "run_times": {"this_property": ["r²SCAN relaxation in a fixed cell, 3 runs (6 atoms, 11×11×11 k-mesh, spin-polarised, 3 steps): 8 to 25 s each on 16 vCPUs, summing to 54 s."]}}